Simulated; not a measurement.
{"material": "Zn₀.₅₆₂₅Mg₀.₄₃₇₅S₀.₈₁₂₅Te₀.₁₈₇₅/Ge on Ge(110)", "family": "junctions between semiconductors of different families", "design": {"substrate": "Ge", "face": "110", "first": "Zn0.5625Mg0.4375S0.8125Te0.1875", "second": "Ge"}, "junction": "Zn₀.₅₆₂₅Mg₀.₄₃₇₅S₀.₈₁₂₅Te₀.₁₈₇₅/Ge on Ge(110)", "substrate": "Ge", "face": "110", "method": "VASP. Each layer is strained to the substrate's lattice and relaxed in r²SCAN+rVV10. Its band edges are HSE06's, plus the shift that spin–orbit coupling gives the valence edge in r²SCAN. A superlattice of the two, relaxed in r²SCAN, lines them up. An alloy's conduction edge is the centre of its lowest unfolded valley. Its valence edge comes from the centre of its cell's three top levels, split again by the standard three-band formula, with its parents' calculated splitting under this strain and the cell's own strength of spin–orbit coupling.", "check_against_measurements": {"summary": "Against 14 measured junctions between families, the barrier for holes missed by 0.38 eV on average and by up to 0.75. Ten have germanium or its tin alloy as one side, six of them from one laboratory, and all ten steps came out too large in size. Only two join a III–V to a II–VI, and both came out about 0.2 eV too small. The other two, with silicon and copper chloride, came out 0.6 eV too small, and silicon-rich layers were left out of these rules after that was seen. Ten were measured on (001), where the offset depends on the interface's make-up, and all were calculated on (110). Barriers for electrons missed by 0.34 on average, their changes were no better than predicting none, and the gaps weren't scored.", "properties": {"barrier for holes": {"bar": "missed, with values 0.38 eV off on average against a bar of 0.34, though its error in a change is 0.17 where predicting no change has 0.49", "least_change_taken_as_resolved": "0.65 eV"}}, "failed": {"barrier for electrons": "an error in a change of 0.34 eV, against a bar of 0.17 and 0.33 for predicting no change"}}, "limits": "The atoms are at rest and the interfaces abrupt. Each layer is taken as coherent and uniform, whether or not it could be grown so. This method's gaps are mostly too small, by up to about 0.3 eV in cubic III–V compounds, 0.5 in cubic II–VI ones and 0.9 in ZnO, so it can close a narrow gap that is really open. Real interfaces between families mix and dope each other, which is left out. Against the centre of the top levels in cells of 256 atoms, in r²SCAN without spin–orbit coupling, an alloy's valence edge was mostly within 0.04 eV, but up to 0.12 too low in alloys of very unlike anions, whose highest, partly localised level lay up to 0.18 above it. The small cell also mixes the valleys, so the conduction edge can lie 0.3 eV above the cell's lowest level, and is then uncertain by about 0.1.", "definition": "A barrier is the step in energy that a carrier meets in passing from the first layer into the second, as the mean of the superlattice's two interfaces. For electrons it is the second layer's conduction edge less the first's, and for holes the first layer's valence edge less the second's.", "barriers_eV": {"HSE06": {"electrons": -0.141, "holes": -1.955}, "HSE06 with spin–orbit coupling": {"electrons": -0.141, "holes": -1.921}}, "alignment_as_calculated": "of type I, with both carriers in the second layer, though its smaller barrier is near enough to zero for the method's error to change the type", "first_layer": {"material": "Zn0.5625Mg0.4375S0.8125Te0.1875", "cell": "one special quasirandom structure of 32 atoms", "unstrained_a_by_Vegards_law_A": 5.633, "mean_strain_in_plane_percent": 0.3, "strain_along_growth_axis_percent": 0.01, "mean_tensile_stress_in_plane_GPa": 0.7, "mean_bond_lengths_A": {"Mg–S": 2.457, "Mg–Te": 2.713, "Zn–S": 2.366, "Zn–Te": 2.589}, "band_gap_eV": {"HSE06": 2.908, "HSE06 with spin–orbit coupling": 2.778}, "HSE06_valleys_above_conduction_edge_eV": {"Γ": [0.0], "X": [0.88, 0.88, 0.81], "Δ": [1.05, 1.06, 0.99], "L": [1.25, 1.33, 1.39, 1.38]}, "splitting_of_top_two_valence_bands_from_its_parents_under_this_strain_eV": 0.02, "small_cells_own_highest_level_above_the_valence_edge_eV": 0.101, "structure_before_relaxing": {"cell_A": [[7.99, 0.0, 0.0], [0.0, 11.3, 0.0], [0.0, 0.0, 7.952]], "symbols": ["Zn", "S", "Zn", "S", "Zn", "Te", "Mg", "Te", "Zn", "S", "Mg", "S", "Zn", "Te", "Mg", "S", "Zn", "S", "Zn", "S", "Mg", "S", "Zn", "S", "Mg", "S", "Zn", "S", "Mg", "S", "Mg", "S"], "positions_A": [[0.0, 0.0, 0.994], [0.0, 1.412, 2.982], [1.998, 2.825, 2.982], [1.998, 4.238, 0.994], [0.0, 0.0, 4.97], [0.0, 1.412, 6.958], [1.998, 2.825, 6.958], [1.998, 4.238, 4.97], [0.0, 5.65, 0.994], [0.0, 7.062, 2.982], [1.998, 8.475, 2.982], [1.998, 9.888, 0.994], [0.0, 5.65, 4.97], [0.0, 7.062, 6.958], [1.998, 8.475, 6.958], [1.998, 9.888, 4.97], [3.995, 0.0, 0.994], [3.995, 1.412, 2.982], [5.993, 2.825, 2.982], [5.993, 4.238, 0.994], [3.995, 0.0, 4.97], [3.995, 1.412, 6.958], [5.993, 2.825, 6.958], [5.993, 4.238, 4.97], [3.995, 5.65, 0.994], [3.995, 7.062, 2.982], [5.993, 8.475, 2.982], [5.993, 9.888, 0.994], [3.995, 5.65, 4.97], [3.995, 7.062, 6.958], [5.993, 8.475, 6.958], [5.993, 9.888, 4.97]]}, "structure_after_relaxing": {"cell_A": [[7.99, 0.0, 0.0], [0.0, 11.3, 0.0], [0.0, 0.0, 7.967]], "symbols": ["Zn", "S", "Zn", "S", "Zn", "Te", "Mg", "Te", "Zn", "S", "Mg", "S", "Zn", "Te", "Mg", "S", "Zn", "S", "Zn", "S", "Mg", "S", "Zn", "S", "Mg", "S", "Zn", "S", "Mg", "S", "Mg", "S"], "positions_A": [[-0.022, -0.112, 1.16], [-0.023, 1.377, 2.96], [1.98, 2.657, 2.869], [1.96, 4.253, 1.143], [-0.019, -0.112, 4.788], [-0.051, 1.296, 6.966], [2.18, 2.798, 7.201], [2.025, 4.228, 4.908], [-0.07, 5.476, 1.153], [-0.125, 7.016, 2.959], [1.944, 8.444, 2.963], [2.047, 10.011, 1.071], [-0.18, 5.573, 4.82], [-0.032, 6.988, 7.003], [2.112, 8.672, 6.992], [1.982, 9.948, 4.898], [4.056, 0.024, 1.054], [4.017, 1.458, 2.884], [6.001, 2.759, 2.948], [5.974, 4.15, 1.032], [4.0, 0.075, 4.896], [4.107, 1.338, 7.042], [5.909, 2.885, 6.978], [5.975, 4.118, 4.92], [4.002, 5.674, 1.027], [4.052, 7.176, 2.945], [5.987, 8.47, 2.958], [5.972, 9.944, 1.138], [4.222, 5.842, 4.954], [4.021, 7.151, 7.011], [5.881, 8.722, 6.997], [5.999, 9.9, 4.837]]}}, "second_layer": {"material": "Ge", "cell": "four atoms", "unstrained_a_by_Vegards_law_A": 5.65, "mean_strain_in_plane_percent": 0.0, "strain_along_growth_axis_percent": -0.0, "mean_tensile_stress_in_plane_GPa": -0.1, "mean_bond_lengths_A": {"Ge–Ge": 2.447}, "band_gap_eV": {"HSE06": 0.812, "HSE06 with spin–orbit coupling": 0.716}, "HSE06_valleys_above_conduction_edge_eV": {"L": [-0.0, -0.0, 0.0, 0.0], "Γ": [0.09], "Δ": [0.24, 0.24, 0.24], "X": [0.44, 0.44, 0.44]}, "r2SCAN_splitting_of_top_two_valence_bands_eV": 0.0, "structure_before_relaxing": {"cell_A": [[3.995, 0.0, 0.0], [0.0, 5.65, 0.0], [0.0, 0.0, 3.995]], "symbols": ["Ge", "Ge", "Ge", "Ge"], "positions_A": [[0.0, 0.0, 0.999], [0.0, 1.412, 2.996], [1.998, 2.825, 2.996], [1.998, 4.238, 0.999]]}, "structure_after_relaxing": {"cell_A": [[3.995, 0.0, 0.0], [0.0, 5.65, 0.0], [0.0, 0.0, 3.995]], "symbols": ["Ge", "Ge", "Ge", "Ge"], "positions_A": [[0.0, 0.0, 0.999], [0.0, 1.412, 2.996], [1.998, 2.825, 2.996], [1.998, 4.238, 0.999]]}}, "superlattice_before_relaxing": {"cell_A": [[7.99, 0.0, 0.0], [0.0, 11.3, 0.0], [0.0, 0.0, 31.915]], "symbols": ["Zn", "S", "Zn", "S", "Zn", "Te", "Mg", "Te", "Zn", "S", "Mg", "S", "Zn", "Te", "Mg", "S", "Zn", "S", "Zn", "S", "Mg", "S", "Zn", "S", "Mg", "S", "Zn", "S", "Mg", "S", "Mg", "S", "Zn", "S", "Zn", "S", "Zn", "Te", "Mg", "Te", "Zn", "S", "Mg", "S", "Zn", "Te", "Mg", "S", "Zn", "S", "Zn", "S", "Mg", "S", "Zn", "S", "Mg", "S", "Zn", "S", "Mg", "S", "Mg", "S", "Ge", "Ge", "Ge", "Ge", "Ge", "Ge", "Ge", "Ge", "Ge", "Ge", "Ge", "Ge", "Ge", "Ge", "Ge", "Ge", "Ge", "Ge", "Ge", "Ge", "Ge", "Ge", "Ge", "Ge", "Ge", "Ge", "Ge", "Ge", "Ge", "Ge", "Ge", "Ge", "Ge", "Ge", "Ge", "Ge", "Ge", "Ge", "Ge", "Ge", "Ge", "Ge", "Ge", "Ge", "Ge", "Ge", "Ge", "Ge", "Ge", "Ge", "Ge", "Ge", "Ge", "Ge", "Ge", "Ge", "Ge", "Ge", "Ge", "Ge", "Ge", "Ge", "Ge", "Ge"], "positions_A": [[7.968, 11.188, 1.16], [7.967, 1.377, 2.96], [1.98, 2.657, 2.869], [1.96, 4.253, 1.143], [7.971, 11.188, 4.788], [7.94, 1.296, 6.966], [2.18, 2.798, 7.201], [2.025, 4.228, 4.908], [7.92, 5.476, 1.153], [7.865, 7.016, 2.959], [1.944, 8.444, 2.963], [2.047, 10.011, 1.071], [7.81, 5.573, 4.82], [7.958, 6.988, 7.003], [2.112, 8.672, 6.992], [1.982, 9.948, 4.898], [4.056, 0.024, 1.054], [4.017, 1.458, 2.884], [6.001, 2.759, 2.948], [5.974, 4.15, 1.032], [4.0, 0.075, 4.896], [4.107, 1.338, 7.042], [5.909, 2.885, 6.978], [5.975, 4.118, 4.92], [4.002, 5.674, 1.027], [4.052, 7.176, 2.945], [5.987, 8.47, 2.958], [5.972, 9.944, 1.138], [4.222, 5.842, 4.954], [4.021, 7.151, 7.011], [5.881, 8.722, 6.997], [5.999, 9.9, 4.837], [7.968, 11.188, 9.127], [7.967, 1.377, 10.927], [1.98, 2.657, 10.836], [1.96, 4.253, 9.11], [7.971, 11.188, 12.755], [7.94, 1.296, 14.933], [2.18, 2.798, 15.168], [2.025, 4.228, 12.875], [7.92, 5.476, 9.12], [7.865, 7.016, 10.926], [1.944, 8.444, 10.93], [2.047, 10.011, 9.039], [7.81, 5.573, 12.787], [7.958, 6.988, 14.97], [2.112, 8.672, 14.959], [1.982, 9.948, 12.865], [4.056, 0.024, 9.021], [4.017, 1.458, 10.851], [6.001, 2.759, 10.915], [5.974, 4.15, 8.999], [4.0, 0.075, 12.863], [4.107, 1.338, 15.009], [5.909, 2.885, 14.946], [5.975, 4.118, 12.887], [4.002, 5.674, 8.994], [4.052, 7.176, 10.912], [5.987, 8.47, 10.925], [5.972, 9.944, 9.105], [4.222, 5.842, 12.921], [4.021, 7.151, 14.978], [5.881, 8.722, 14.964], [5.999, 9.9, 12.804], [7.99, 0.0, 16.933], [7.99, 1.412, 18.931], [1.998, 2.825, 18.931], [1.998, 4.238, 16.933], [7.99, 0.0, 20.928], [7.99, 1.412, 22.926], [1.998, 2.825, 22.926], [1.998, 4.238, 20.928], [7.99, 0.0, 24.923], [7.99, 1.412, 26.921], [1.998, 2.825, 26.921], [1.998, 4.238, 24.923], [7.99, 0.0, 28.918], [7.99, 1.412, 30.916], [1.998, 2.825, 30.916], [1.998, 4.238, 28.918], [7.99, 5.65, 16.933], [7.99, 7.062, 18.931], [1.998, 8.475, 18.931], [1.998, 9.888, 16.933], [7.99, 5.65, 20.928], [7.99, 7.062, 22.926], [1.998, 8.475, 22.926], [1.998, 9.888, 20.928], [7.99, 5.65, 24.923], [7.99, 7.062, 26.921], [1.998, 8.475, 26.921], [1.998, 9.888, 24.923], [7.99, 5.65, 28.918], [7.99, 7.062, 30.916], [1.998, 8.475, 30.916], [1.998, 9.888, 28.918], [3.995, 0.0, 16.933], [3.995, 1.412, 18.931], [5.993, 2.825, 18.931], [5.993, 4.238, 16.933], [3.995, 0.0, 20.928], [3.995, 1.412, 22.926], [5.993, 2.825, 22.926], [5.993, 4.238, 20.928], [3.995, 0.0, 24.923], [3.995, 1.412, 26.921], [5.993, 2.825, 26.921], [5.993, 4.238, 24.923], [3.995, 0.0, 28.918], [3.995, 1.412, 30.916], [5.993, 2.825, 30.916], [5.993, 4.238, 28.918], [3.995, 5.65, 16.933], [3.995, 7.062, 18.931], [5.993, 8.475, 18.931], [5.993, 9.888, 16.933], [3.995, 5.65, 20.928], [3.995, 7.062, 22.926], [5.993, 8.475, 22.926], [5.993, 9.888, 20.928], [3.995, 5.65, 24.923], [3.995, 7.062, 26.921], [5.993, 8.475, 26.921], [5.993, 9.888, 24.923], [3.995, 5.65, 28.918], [3.995, 7.062, 30.916], [5.993, 8.475, 30.916], [5.993, 9.888, 28.918]]}, "superlattice_after_relaxing": {"cell_A": [[7.99, 0.0, 0.0], [0.0, 11.3, 0.0], [0.0, 0.0, 31.915]], "symbols": ["Zn", "S", "Zn", "S", "Zn", "Te", "Mg", "Te", "Zn", "S", "Mg", "S", "Zn", "Te", "Mg", "S", "Zn", "S", "Zn", "S", "Mg", "S", "Zn", "S", "Mg", "S", "Zn", "S", "Mg", "S", "Mg", "S", "Zn", "S", "Zn", "S", "Zn", "Te", "Mg", "Te", "Zn", "S", "Mg", "S", "Zn", "Te", "Mg", "S", "Zn", "S", "Zn", "S", "Mg", "S", "Zn", "S", "Mg", "S", "Zn", "S", "Mg", "S", "Mg", "S", "Ge", "Ge", "Ge", "Ge", "Ge", "Ge", "Ge", "Ge", "Ge", "Ge", "Ge", "Ge", "Ge", "Ge", "Ge", "Ge", "Ge", "Ge", "Ge", "Ge", "Ge", "Ge", "Ge", "Ge", "Ge", "Ge", "Ge", "Ge", "Ge", "Ge", "Ge", "Ge", "Ge", "Ge", "Ge", "Ge", "Ge", "Ge", "Ge", "Ge", "Ge", "Ge", "Ge", "Ge", "Ge", "Ge", "Ge", "Ge", "Ge", "Ge", "Ge", "Ge", "Ge", "Ge", "Ge", "Ge", "Ge", "Ge", "Ge", "Ge", "Ge", "Ge", "Ge", "Ge"], "positions_A": [[7.969, 11.192, 0.94], [7.964, 1.171, 2.924], [1.972, 2.426, 2.767], [1.906, 4.04, 1.021], [7.975, 11.007, 4.746], [7.945, 1.138, 6.906], [2.184, 2.644, 7.069], [2.023, 4.068, 4.765], [7.964, 5.542, 0.986], [7.885, 6.877, 2.951], [1.962, 8.255, 2.928], [1.99, 9.825, 1.003], [7.8, 5.398, 4.764], [7.955, 6.815, 6.936], [2.105, 8.487, 6.898], [1.994, 9.782, 4.834], [4.018, -0.11, 0.958], [4.025, 1.26, 2.887], [6.02, 2.546, 2.947], [6.071, 4.042, 1.09], [4.013, -0.111, 4.882], [4.099, 1.175, 6.994], [5.906, 2.711, 6.924], [5.969, 3.947, 4.884], [3.998, 5.409, 1.145], [4.076, 7.013, 2.989], [6.015, 8.311, 2.881], [6.001, 9.787, 1.024], [4.223, 5.66, 4.973], [4.007, 6.97, 7.005], [5.871, 8.523, 6.904], [6.001, 9.73, 4.77], [7.962, 11.008, 9.045], [7.953, 1.195, 10.852], [1.97, 2.472, 10.698], [1.959, 4.078, 8.989], [7.962, 11.016, 12.694], [7.923, 1.24, 14.842], [2.234, 2.656, 15.049], [2.004, 4.036, 12.736], [7.919, 5.306, 9.042], [7.862, 6.848, 10.849], [1.947, 8.254, 10.835], [2.032, 9.815, 8.945], [7.79, 5.355, 12.674], [7.947, 6.888, 14.795], [2.136, 8.515, 14.79], [1.982, 9.796, 12.725], [4.028, -0.165, 8.952], [3.998, 1.265, 10.785], [5.976, 2.562, 10.805], [5.97, 3.984, 8.925], [4.007, -0.111, 12.805], [4.144, 1.199, 14.948], [5.877, 2.885, 14.909], [5.962, 3.927, 12.744], [4.001, 5.487, 8.975], [4.047, 6.986, 10.899], [5.972, 8.295, 10.806], [5.957, 9.766, 8.994], [4.209, 5.604, 12.887], [4.008, 6.942, 14.952], [5.829, 8.574, 14.817], [5.991, 9.734, 12.672], [7.986, 0.009, 17.18], [8.0, 1.652, 18.993], [2.007, 3.076, 19.041], [2.025, 4.334, 16.959], [7.996, 0.213, 20.984], [7.996, 1.608, 22.989], [2.003, 3.017, 23.026], [1.994, 4.442, 21.047], [7.994, 0.194, 24.981], [7.993, 1.61, 26.968], [2.005, 3.017, 27.012], [2.006, 4.432, 25.015], [7.987, 0.194, 28.949], [7.988, 1.447, 31.027], [1.986, 2.865, 30.889], [2.006, 4.444, 29.006], [7.972, 5.643, 17.132], [7.99, 7.271, 18.979], [2.008, 8.692, 18.978], [2.029, 9.989, 16.906], [7.997, 5.861, 20.991], [7.993, 7.265, 22.993], [2.001, 8.675, 23.002], [1.99, 10.076, 20.995], [7.995, 5.84, 24.983], [7.994, 7.247, 26.979], [2.005, 8.659, 27.002], [2.004, 10.083, 25.005], [7.995, 5.856, 28.987], [7.997, 7.123, 31.072], [2.005, 8.547, 30.917], [1.995, 10.086, 28.998], [4.015, 0.104, 17.12], [3.986, 1.657, 19.007], [5.982, 3.044, 18.982], [5.941, 4.304, 16.877], [3.995, 0.181, 20.972], [4.001, 1.604, 22.972], [5.999, 3.02, 22.994], [6.005, 4.44, 20.992], [4.002, 0.197, 24.976], [4.001, 1.602, 26.973], [5.994, 3.021, 27.016], [5.995, 4.43, 25.002], [4.0, 0.197, 28.967], [3.993, 1.46, 31.051], [6.0, 2.864, 30.923], [5.99, 4.449, 29.026], [3.992, 5.771, 17.09], [4.003, 7.292, 19.008], [5.992, 8.685, 19.026], [5.972, 9.97, 16.968], [3.998, 5.838, 20.986], [4.003, 7.266, 22.978], [6.0, 8.68, 23.017], [6.007, 10.088, 21.018], [4.001, 5.846, 24.973], [4.0, 7.243, 26.975], [5.994, 8.657, 27.013], [5.997, 10.082, 25.019], [3.995, 5.877, 28.997], [3.986, 7.117, 31.101], [5.983, 8.525, 30.924], [5.996, 10.078, 29.011]]}, "run_times": ["r²SCAN+rVV10 relaxation of a strained layer in VASP, 2 runs (4 to 32 atoms): 65 to 4,769 s each on 16 vCPUs (AMD EPYC, Intel Xeon).", "r²SCAN and HSE06 levels of a strained layer in VASP, 2 runs (4 to 32 atoms): 246 to 1,319 s each on 16 vCPUs (AMD EPYC, Intel Xeon).", "r²SCAN levels of a strained layer, without and with spin–orbit coupling, in VASP, 2 runs (4 to 32 atoms): 62 to 629 s each on 16 vCPUs (AMD EPYC, Intel Xeon).", "r²SCAN relaxation of the superlattice in VASP (128 atoms): 4,350 s on 60 vCPUs (AMD EPYC)."]}